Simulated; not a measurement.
{"formula": "V6IrAl", "space_group": "Amm2", "property": "plasma frequency and Fermi velocity", "method": {"name": "r²SCAN", "program": "The DFT code and BoltzTraP2 26.3.1", "known_error": "In our tests on 28 metals, its plasma frequencies missed the measured ones by 13% in the median and were mostly too high, most of all in the magnets Fe and FeSn, at 1.7 and 2.6 times the measured."}, "notes": ["BoltzTraP2 interpolated the bands from 324 irreducible k-points. The sums over the Fermi surface are at 300 K, without spin–orbit coupling. The plasma frequency is Drude's, unscreened. All electrons are taken to have one mean free path λ, which isn't calculated. Correlations that make electrons heavier are left out."], "caution": "The crystal's structure or ground state is in some doubt; see the notes after the results.", "values": {"plasma_frequency_eV": 2.6, "rms_fermi_velocity_1e5_m_per_s": 2.95, "resistivity_times_mean_free_path_1e-16_ohm_m2": 24.3, "lowest_plasma_frequency_eV": 2.12, "highest_plasma_frequency_eV": 2.89, "resistivity_times_mean_free_path_along_best_axis_1e-16_ohm_m2": 19.7, "resistivity_times_mean_free_path_along_worst_axis_1e-16_ohm_m2": 32.8}, "structure": {"cell": {"a": 4.209, "b": 6.006, "c": 8.49}, "sites": [["V", "2a", 0, 0, 0], ["V", "2b", 0.5, 0, 0.2599], ["V", "4d", 0, 0.2358, 0.2557], ["V", "4e", 0.5, 0.2399, 0.0115], ["Ir", "2a", 0, 0, 0.5155], ["Al", "2b", 0.5, 0, 0.7607]], "relaxed_in": "r²SCAN", "starting_structure": "a calculated one from the Alexandria database"}, "ground_state": {"method": "r²SCAN", "program": "dft", "energy_above_hull_meV_per_atom": 81, "magnetic_order": "none"}, "notes_on_the_results": {"notes": ["The plasma frequency is 2.89 eV along c, 2.71 along b and 2.12 along a, with a root mean square of 2.60. On their own k-mesh, these sums have 0.40 states per eV and atom at the Fermi level.", "The resistivity times λ is 19.7 × 10⁻¹⁶ Ω m² along c, 23.7 along b and 32.8 along a, with a harmonic mean of 24.3.", "The remaining notes are on the crystal's structure and ground state.", "Another structure of this formula, one from OQMD in space group Pm-3, lies 51 meV per atom below the crystal."]}, "run_times": {"this_property": ["r²SCAN single point with band energies (8 atoms, 420 k-points, bands at 128 k-points): 52 s on 4 vCPUs (Intel Xeon).", "r²SCAN single point with band energies, 2 runs (8 atoms, 420 k-points): 19 s (bands at 324 k-points) and 25 s (bands at 320 k-points) on 16 vCPUs (Intel Xeon).", "BoltzTraP2, band interpolation and Boltzmann transport, 2 runs (8 atoms, 10 bands): 3 s (128 irreducible k-points) and 3 s (324 irreducible k-points) on 4 vCPUs (AMD EPYC).", "Together these used 16 vCPU-minutes."]}}